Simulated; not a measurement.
{"material": "amorphous SiO₂/largely crystalline HfO₂ with an oxide layer of 50% Ho and 50% W", "family": "dipole layers between amorphous silica and largely crystalline hafnia", "design": {"dopant": "W", "codopant": "Ho", "share": 50}, "added_cations_1e14_per_cm2": {"Ho": 3.63, "W": 3.63}, "method": "Learned potentials made this structure. NEP89 quenched the two films, and PET-MAD relaxed them, and then, with every mass set to 25 u, melted the middle of the stack at 5000 K, held it at 3200 K for 4.5 ps, cooled it to 1400 K in 9 ps and then to 100 K, and relaxed it. r²SCAN in our DFT code at 500 eV (PAW, Γ point, dipole correction) then relaxed it for up to 12 steps, towards 0.12 eV/Å. Atoms tagged 0 stayed where the potentials put them, and those tagged 2 moved as one body. The undoped stacks' and crystalline oxides' values were calculated beforehand in our DFT code, with the same PAW files. A threshold shift is the vacuum step of a blank, which is the same stack with a layer of HfO₂, less this stack's. The learned potential is poor for open 4f shells, so it melted Y in place of Ho, and only the DFT relaxation tells the two apart. There Ho is trivalent, with its 4f electrons held in the core, so their levels are left out of the gap.", "check_against_measurements": "This method missed its check: for six elements, differences between mean shifts were 0.32 V off, where 0.25 was allowed and predicting no change gives 0.44. That supports a large change's direction, and not its size. The other quantities are unchecked. No measured shift was compared for Ho. No measured shift was compared for W.", "limits": "There is no silicon channel, gate metal or fixed charge, and the layer was put at the interface by hand. The potentials have no explicit long-range electrostatics. PET-MAD's energies favour large dipoles more than r²SCAN's do, so it probably exaggerates differences between layers. The slab's free faces can set its gap. The melt's height is fixed by an assumed volume for each oxide, which the added thickness mostly repeats.", "note": "This is one small glass. Its step scatters from glass to glass by 0.6 to 1.2 V, depending on the layer, so only the mean of many is a prediction. A state's shares are as our DFT code divides it among the atoms, and another division would give other shares.", "caution": "Some of these results are doubtful; see the notes after them.", "zero_of_the_shifts": "The blank only adds HfO₂ to HfO₂, which should shift nothing, yet its vacuum step lies 0.26 ± 0.05 V from that of the stack with no layer, for an unknown cause. So the zero of these shifts is unsure by about that much, and those from the blank were mostly more negative than the measured ones. This layer's mean shift is negative from the blank and positive from the stack with no layer, so the calculation doesn't show which way it moves a threshold.", "threshold_shift_of_all_cells_V": {"mean": -0.226, "standard_error": 0.082, "cells": 126, "mean_from_the_stack_with_no_layer": 0.037}, "r2SCAN": {"vacuum_step_hafnia_less_silica_eV": -2.096, "slab_gap_eV": 3.098, "highest_filled_state_shares": {"O": 0.95, "Si": 0.03, "Hf": 0.0, "Ho": 0.01, "W": 0.0}, "lowest_empty_state_shares": {"O": 0.4, "Si": 0.01, "Hf": 0.01, "Ho": 0.01, "W": 0.57}, "threshold_shift_V": 0.2, "largest_force_left_eV_per_angstrom": 0.093, "dopants": {"Ho": {"effective_coordination_number": 5.7, "oxygen_bond_angstrom": 2.255, "share_of_its_oxygens_on_Si": 0.29, "share_of_its_oxygens_on_Hf": 0.48}, "W": {"effective_coordination_number": 4.25, "oxygen_bond_angstrom": 1.823, "share_of_its_oxygens_on_Si": 0.18, "share_of_its_oxygens_on_Hf": 0.47}}, "Si_O_Si_bridges": 43, "oxygens_on_one_Si": 10, "O_O_bonds": 0}, "structure_from_the_learned_potentials": {"cell_angstrom": [10.5, 10.5, 30.0], "elements": "O O O O Si Si O Si Si Si Si O O Si O O O O Si O O O Si O O O Si Si O Si Si Si Si O O O O Si O O O Si O Si O O O O Si O O O O O O Si Si O Si O O O O O Si O O O O Si O O Hf O O O O O O O O O O O O O O Hf O Hf O Hf O O Hf O O O O O Hf Hf O Hf O O O O O Hf O Hf Hf Hf O Hf O Hf O Hf O O O O O O Hf Hf Hf O Hf O O O Hf Hf Hf O O O O Hf Hf O Ho W O O Ho W Ho O O O O W O O Ho O O O O O O O W O O O", "tags": "11100110101111110100100100100100010101110111101110000011010011101010010111211112112221122211221212112121222222211222121212121112221211212112111211111111111111111111111111", "positions_angstrom": [[1.649, 4.127, 11.159], [1.15, 8.768, 11.764], [0.706, 6.424, 12.946], [1.158, 9.436, 7.283], [10.282, 9.322, 8.089], [7.957, 6.519, 11.775], [0.895, 1.797, 13.857], [3.871, 9.848, 6.597], [10.209, 1.42, 12.878], [7.702, 5.45, 6.549], [3.701, 0.26, 9.496], [4.873, 6.4, 11.394], [0.977, 6.559, 10.339], [0.478, 6.494, 14.578], [4.613, 8.573, 12.649], [9.754, 2.952, 12.355], [6.388, 6.367, 6.349], [0.141, 0.7, 11.52], [8.786, 3.986, 8.942], [4.925, 8.612, 6.427], [10.256, 4.501, 9.303], [4.45, 1.598, 8.919], [5.206, 7.167, 7.11], [6.388, 0.061, 12.645], [5.641, 7.363, 8.675], [8.546, 9.056, 5.509], [5.311, 7.146, 12.808], [4.771, 2.083, 7.405], [7.656, 3.997, 5.814], [1.186, 4.989, 9.915], [1.164, 9.407, 5.671], [3.706, 4.853, 8.005], [9.131, 0.048, 5.912], [4.884, 4.968, 9.181], [3.899, 6.18, 7.07], [8.056, 3.477, 10.279], [9.299, 10.493, 7.542], [8.308, 3.53, 11.87], [5.308, 9.54, 15.223], [6.942, 7.246, 12.808], [9.624, 7.906, 7.629], [0.94, 10.055, 10.78], [5.002, 6.69, 14.379], [7.35, 1.142, 13.344], [4.608, 10.331, 10.767], [0.422, 7.996, 5.263], [2.219, 0.304, 10.15], [7.175, 6.239, 10.385], [5.616, 6.243, 9.906], [3.931, 3.467, 7.174], [6.352, 2.299, 7.273], [4.395, 0.877, 6.362], [0.125, 0.099, 5.206], [2.744, 9.601, 5.412], [8.889, 0.64, 13.378], [4.067, 0.093, 15.028], [9.46, 7.758, 5.993], [7.636, 9.036, 15.919], [7.792, 2.586, 6.62], [8.871, 6.288, 5.773], [8.34, 5.06, 12.387], [5.076, 3.091, 14.022], [9.271, 7.429, 11.558], [8.246, 1.367, 5.63], [4.86, 10.124, 12.35], [8.867, 2.793, 7.831], [4.611, 1.298, 15.965], [2.251, 5.004, 8.704], [7.91, 5.144, 8.154], [0.398, 7.327, 11.619], [3.472, 9.816, 8.185], [10.479, 9.428, 9.649], [7.186, 5.898, 19.234], [1.918, 7.074, 15.114], [1.454, 9.505, 24.792], [8.254, 7.878, 19.118], [0.546, 4.078, 18.915], [2.339, 5.283, 16.891], [0.732, 2.813, 21.048], [6.697, 6.007, 24.794], [3.999, 7.511, 16.62], [10.204, 0.072, 16.305], [1.769, 7.754, 22.975], [9.512, 9.51, 24.742], [9.509, 6.014, 24.749], [0.28, 9.34, 20.541], [8.551, 4.432, 18.833], [5.55, 0.757, 24.363], [4.299, 4.264, 22.782], [8.141, 6.01, 23.272], [9.989, 1.34, 19.013], [4.08, 0.481, 20.576], [4.299, 0.757, 22.777], [7.025, 4.259, 22.979], [1.436, 5.906, 18.715], [7.024, 0.758, 22.978], [5.323, 9.202, 20.613], [4.255, 6.017, 24.74], [8.306, 5.94, 21.058], [5.89, 8.998, 17.792], [5.553, 4.258, 24.366], [2.011, 2.791, 19.444], [7.023, 7.759, 22.981], [6.944, 9.583, 19.535], [1.772, 0.757, 22.975], [9.551, 0.758, 22.788], [9.511, 2.508, 24.743], [6.698, 9.509, 24.794], [1.77, 4.261, 22.969], [2.887, 9.506, 23.258], [4.256, 9.51, 24.732], [0.142, 0.766, 20.904], [6.516, 0.274, 16.536], [0.307, 0.756, 24.369], [9.55, 4.261, 22.79], [5.549, 7.758, 24.367], [2.006, 0.871, 20.056], [0.307, 4.257, 24.37], [8.211, 9.484, 21.154], [0.304, 7.756, 24.373], [10.398, 6.507, 17.65], [1.453, 6.003, 24.793], [3.011, 4.842, 14.184], [1.454, 2.51, 24.786], [3.111, 5.983, 21.221], [9.689, 7.249, 15.156], [6.097, 7.782, 16.152], [2.89, 6.008, 23.261], [8.139, 9.509, 23.271], [4.256, 2.509, 24.731], [9.749, 4.266, 20.606], [6.698, 2.508, 24.79], [4.786, 4.653, 16.225], [5.917, 0.964, 19.847], [8.141, 2.508, 23.269], [3.945, 7.739, 20.648], [2.888, 2.51, 23.256], [3.634, 2.575, 20.92], [8.556, 2.613, 21.068], [9.552, 7.755, 22.788], [2.952, 9.411, 21.245], [9.575, 7.828, 20.71], [4.469, 4.51, 20.631], [4.299, 7.757, 22.779], [9.498, 8.477, 16.937], [5.842, 3.256, 15.553], [6.464, 2.324, 17.165], [3.864, 0.369, 13.433], [1.292, 3.849, 13.212], [3.378, 5.844, 15.575], [9.085, 5.02, 16.477], [7.171, 6.36, 17.187], [7.235, 2.535, 12.518], [5.452, 6.449, 20.127], [7.324, 4.208, 15.283], [2.881, 8.918, 17.472], [1.152, 8.985, 17.676], [2.838, 9.87, 15.846], [7.435, 2.374, 19.12], [3.136, 4.443, 19.162], [1.708, 1.978, 17.454], [0.212, 4.917, 14.921], [9.503, 2.803, 16.604], [7.013, 1.413, 14.9], [0.327, 6.203, 20.435], [3.598, 10.104, 18.54], [10.49, 1.511, 17.262], [7.839, 0.254, 18.121], [2.845, 7.495, 18.907], [6.13, 4.099, 19.646]]}, "structure_after_r2SCAN": {"cell_angstrom": [10.5, 10.5, 30.0], "elements": "O O O O Si Si O Si Si Si Si O O Si O O O O Si O O O Si O O O Si Si O Si Si Si Si O O O O Si O O O Si O Si O O O O Si O O O O O O Si Si O Si O O O O O Si O O O O Si O O Hf O O O O O O O O O O O O O O Hf O Hf O Hf O O Hf O O O O O Hf Hf O Hf O O O O O Hf O Hf Hf Hf O Hf O Hf O Hf O O O O O O Hf Hf Hf O Hf O O O Hf Hf Hf O O O O Hf Hf O Ho W O O Ho W Ho O O O O W O O Ho O O O O O O O W O O O", "tags": "11100110101111110100100100100100010101110111101110000011010011101010010111211112112221122211221212112121222222211222121212121112221211212112111211111111111111111111111111", "positions_angstrom": [[1.62, 4.179, 11.18], [1.14, 8.768, 11.741], [0.609, 6.441, 12.894], [1.158, 9.436, 7.283], [10.282, 9.322, 8.089], [7.93, 6.564, 11.752], [0.817, 1.915, 13.928], [3.871, 9.848, 6.597], [10.19, 1.474, 12.902], [7.702, 5.45, 6.549], [3.693, 0.268, 9.48], [4.823, 6.468, 11.363], [0.934, 6.581, 10.289], [0.376, 6.594, 14.519], [4.612, 8.652, 12.635], [9.737, 2.985, 12.318], [6.388, 6.367, 6.349], [0.183, 0.708, 11.597], [8.786, 3.986, 8.942], [4.925, 8.612, 6.427], [10.256, 4.484, 9.305], [4.45, 1.598, 8.919], [5.206, 7.167, 7.11], [6.36, 0.151, 12.624], [5.641, 7.363, 8.675], [8.546, 9.056, 5.509], [5.27, 7.209, 12.765], [4.771, 2.083, 7.405], [7.656, 3.997, 5.814], [1.176, 5.004, 9.904], [1.164, 9.407, 5.671], [3.706, 4.853, 8.005], [9.131, 0.048, 5.912], [4.873, 4.966, 9.188], [3.899, 6.18, 7.07], [8.035, 3.498, 10.269], [9.299, 10.493, 7.542], [8.299, 3.589, 11.849], [5.186, 9.687, 15.159], [6.903, 7.278, 12.788], [9.624, 7.906, 7.629], [0.942, 10.079, 10.788], [4.915, 6.778, 14.331], [7.313, 1.238, 13.317], [4.632, 10.326, 10.714], [0.422, 7.996, 5.263], [2.223, 0.322, 10.158], [7.135, 6.231, 10.391], [5.587, 6.254, 9.897], [3.931, 3.467, 7.174], [6.352, 2.299, 7.273], [4.395, 0.877, 6.362], [0.125, 0.099, 5.206], [2.744, 9.601, 5.412], [8.843, 0.722, 13.372], [3.948, 0.234, 14.917], [9.46, 7.758, 5.993], [7.509, 9.185, 15.842], [7.792, 2.586, 6.62], [8.871, 6.288, 5.773], [8.365, 5.118, 12.362], [4.992, 3.245, 13.914], [9.225, 7.492, 11.499], [8.246, 1.367, 5.63], [4.845, 10.195, 12.299], [8.867, 2.793, 7.831], [4.479, 1.46, 15.83], [2.251, 5.004, 8.704], [7.91, 5.144, 8.154], [0.352, 7.353, 11.561], [3.472, 9.816, 8.185], [10.468, 9.485, 9.651], [7.026, 6.026, 19.12], [1.82, 7.196, 15.02], [1.27, 9.634, 24.663], [8.114, 8.016, 18.994], [0.38, 4.211, 18.797], [2.224, 5.426, 16.814], [0.556, 2.933, 20.927], [6.512, 6.136, 24.666], [3.889, 7.646, 16.524], [10.009, 0.178, 16.226], [1.584, 7.884, 22.846], [9.327, 9.639, 24.613], [9.324, 6.143, 24.621], [0.121, 9.459, 20.417], [8.388, 4.557, 18.718], [5.365, 0.886, 24.234], [4.114, 4.393, 22.653], [7.956, 6.139, 23.144], [9.84, 1.47, 18.906], [3.909, 0.608, 20.45], [4.114, 0.886, 22.648], [6.84, 4.388, 22.85], [1.296, 6.034, 18.637], [6.839, 0.887, 22.85], [5.162, 9.351, 20.526], [4.07, 6.146, 24.611], [8.118, 6.082, 20.934], [5.763, 9.118, 17.711], [5.368, 4.388, 24.238], [1.837, 2.914, 19.306], [6.838, 7.888, 22.852], [6.78, 9.72, 19.429], [1.588, 0.886, 22.846], [9.367, 0.888, 22.66], [9.326, 2.637, 24.615], [6.513, 9.638, 24.666], [1.585, 4.39, 22.84], [2.702, 9.635, 23.13], [4.071, 9.639, 24.603], [-0.006, 0.886, 20.786], [6.376, 0.427, 16.462], [0.122, 0.886, 24.241], [9.366, 4.39, 22.661], [5.364, 7.887, 24.238], [1.842, 0.997, 19.935], [0.122, 4.386, 24.242], [8.047, 9.601, 21.041], [0.12, 7.885, 24.244], [10.258, 6.635, 17.576], [1.269, 6.132, 24.664], [2.911, 4.946, 14.125], [1.269, 2.64, 24.657], [2.93, 6.125, 21.089], [9.585, 7.369, 15.064], [5.992, 7.924, 16.062], [2.705, 6.137, 23.133], [7.954, 9.638, 23.142], [4.072, 2.638, 24.602], [9.58, 4.391, 20.484], [6.513, 2.637, 24.662], [4.664, 4.761, 16.157], [5.74, 1.101, 19.734], [7.957, 2.637, 23.14], [3.787, 7.875, 20.517], [2.704, 2.639, 23.128], [3.459, 2.708, 20.794], [8.358, 2.758, 20.958], [9.367, 7.884, 22.66], [2.778, 9.536, 21.12], [9.414, 7.956, 20.585], [4.294, 4.642, 20.507], [4.114, 7.886, 22.65], [9.354, 8.574, 16.833], [5.74, 3.392, 15.454], [6.294, 2.473, 17.089], [3.798, 0.465, 13.313], [1.195, 3.946, 13.211], [3.278, 5.967, 15.503], [8.957, 5.142, 16.413], [7.084, 6.505, 17.077], [7.203, 2.633, 12.51], [5.279, 6.584, 19.986], [7.208, 4.36, 15.198], [2.732, 9.043, 17.329], [1.002, 9.101, 17.523], [2.709, 10.008, 15.714], [7.246, 2.515, 19.031], [2.963, 4.563, 19.053], [1.533, 2.096, 17.336], [0.116, 5.029, 14.909], [9.322, 2.935, 16.498], [6.93, 1.555, 14.854], [0.149, 6.314, 20.342], [3.45, 10.225, 18.408], [10.31, 1.636, 17.145], [7.681, 0.424, 18.058], [2.685, 7.629, 18.78], [5.97, 4.235, 19.549]]}, "notes_on_the_results": {"known_limit": "Where our DFT code holds a lanthanide's 4f shell in the core, it uses pslibrary's PAW files with an added f projector. That projector was set by agreement with VASP, so a repeat in VASP isn't wholly independent. "}, "run_times": ["melt and quench of 2 cells with the learned potential PET-MAD, 64 runs (170 atoms): 2,266 to 6,085 s each on 4 vCPUs (AMD EPYC, Intel Xeon).", "r²SCAN relaxation in our DFT code, 127 runs (170 atoms): 151 to 2,371 s each on 16 vCPUs (AMD EPYC, Intel Xeon).", "HSE06 single point in our DFT code, 4 runs (170 atoms): 523 to 592 s each on 16 vCPUs (AMD EPYC)."]}